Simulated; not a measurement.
{"formula": "CsCe2Te6", "space_group": "Amm2", "property": "orbital make-up of the electronic states", "method": {"name": "r²SCAN+rVV10, with Löwdin's projections of the states", "program": "our DFT code", "known_error": "In our tests on 61 crystals, our DFT code and VASP agreed within 0.05 eV on a centre and 1 point on a share nine times in ten, but another choice of orbitals often changes a share by 10 to 60% of itself, and typically moves a centre by 0.1 eV, or by 0.3 for an early metal's d and 0.7 for a metal's p."}, "notes": ["Our DFT code projects the states on free atoms' orbitals, made orthogonal by Löwdin's method, and our own script averages over energy, so counts and shares are approximate.", "A shell's centre is the mean energy of the middle 80% of its filled states, over all its element's atoms, and its marks are the means around their 10% and 90% points. Its count includes its share of the bonds, so a formally empty shell has one too.", "Energies are from the Fermi level, and states are counted down to −12 eV, or −17 for Cs 5p, Ce 5d, Te 5s and Te 5p. A shell may have gaps between its marks, so its centre is a mean and needn't be a level. Weight in a distant band can pull a mark far out, and the centre too.", "Densities of states are of both spins, and are converged to about 5%, except beside narrow peaks and in dips. Those at the Fermi level are averaged over about 0.1 eV, so beside a steep edge they take in its tail.", "The empty d shell of Cs isn't projected on, though those of Ca, Sr and Ba are. So the other atoms' figures take in part of that weight, and can read up to about a fifth higher than they would beside one of those three.", "The rest of the states lies in shells that aren't named, such as most elements' outer s, or in no orbital, as between the atoms. Most metals' empty p shells aren't projected on, so their neighbours' counts and shares take in part of that weight.", "The d shell of Ce is wide enough to take in part of the neighbours' states, so its weight in the filled states and at the Fermi level can be too high.", "These states are calculated without spin–orbit coupling, which would split Ce 4f, Cs 5p and Te 5p.", "The remaining notes are on the crystal's structure and ground state.", "r²SCAN leaves the 4f electron of trivalent Ce at the Fermi level, which can make an insulator a metal. A partly filled 4f shell has several states in r²SCAN, and a calculation can end in one that is up to 0.1 eV per atom above the lowest.", "r²SCAN+rVV10 can give a metal moments that are too large, or that the real one lacks, and can choose the wrong order."], "caution": "The crystal's structure or ground state is in some doubt; see the notes after the results.", "values": {"filled_shells": {"Cs 5p": {"electrons_per_atom": 6.0, "centre_eV": -8.91, "lower_mark_eV": -9.2, "upper_mark_eV": -8.8}, "Ce 5d": {"electrons_per_atom": 2.2, "centre_eV": null, "lower_mark_eV": null, "upper_mark_eV": -0.9}, "Ce 4f": {"electrons_per_atom": 1.1, "centre_eV": -0.78, "lower_mark_eV": -1.9, "upper_mark_eV": -0.1}, "Te 5s": {"electrons_per_atom": 1.8, "centre_eV": -10.66, "lower_mark_eV": -12.0, "upper_mark_eV": -8.3}, "Te 5p": {"electrons_per_atom": 4.3, "centre_eV": -2.16, "lower_mark_eV": -4.1, "upper_mark_eV": -0.8}}, "states_at_the_fermi_level_per_eV_per_atom": 0.66, "mean_states_per_eV_per_atom_in_ranges_from_the_fermi_level": {"−1.5 to 0 eV": 0.87, "−0.3 to 0 eV": 0.37, "0 to 0.3 eV": 1.68, "0 to 1.5 eV": 1.99}, "shares_at_the_fermi_level_percent": {"Ce 4f": 66, "Te 5p": 28, "Ce 5d": 2, "Te 5s": 2, "the rest": 1}, "states_at_the_fermi_level_per_eV_per_atom_of_its_element": {"Ce 5d": 0.065, "Ce 4f": 1.97, "Te 5s": 0.017, "Te 5p": 0.28}}, "structure": {"cell": {"a": 6.064, "b": 4.426, "c": 25.183}, "sites": [["Cs", "2a", 0, 0, 0], ["Ce", "2a", 0, 0, 0.1895], ["Ce", "2b", 0.5, 0, 0.8195], ["Te", "2a", 0, 0, 0.7764], ["Te", "2b", 0.5, 0, 0.2282], ["Te", "4c", 0.2384, 0, 0.6164], ["Te", "4c", 0.2608, 0, 0.3925]], "relaxed_in": "r²SCAN+rVV10", "starting_structure": "a calculated one, made by putting other elements into a structure from the Materials Project or the Crystallography Open Database and relaxing it with the learned potential PET-OMat"}, "ground_state": {"method": "r²SCAN+rVV10", "program": "our DFT code", "energy_above_hull_meV_per_atom": 48, "magnetic_order": "ferromagnetic", "kind_of_order_is_decided_in_this_method": false}, "notes_on_the_results": {"notes": ["Part of Ce 5d lies far down, among the s bands, which pull its lower mark down to −9.6 eV, and can pull its centre too, which comes out at −2.85 eV, so neither is given as a value.", "Within 1.5 eV of the Fermi level the density of states, per eV and atom and averaged over about 0.1 eV, is highest (3.86) at +0.45 eV. It stays above half of that from +0.18 to +0.62 eV. Within 1.5 eV of the Fermi level it is lowest (0.029) at −0.35 eV.", "The remaining notes are on the crystal's structure and ground state.", "The magnetic order is undecided, since no other order was obtained on this structure."]}, "run_times": {"this_property": ["Our DFT code, r²SCAN+rVV10 single point with density of states (18 atoms, 75 k-points, 600-point k-mesh for the density of states, spin-polarised): 48 min on 16 vCPUs (Intel Xeon)."]}}